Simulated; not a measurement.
{"formula": "Cs2TlHCl6", "space_group": "I4mm", "property": "Bader charges", "method": {"name": "r²SCAN+rVV10, with Bader's analysis of the density", "program": "our DFT code", "known_error": "In our tests on over 100 crystals, our DFT code's and VASP's mean charges of an element differed by 0.01 e in the median, and by about 0.3 e at most, in perchlorates, where our DFT code's match a calculation with all the electrons."}, "notes": ["Sites are numbered by element in the order of the structure's list, and are given only where an element's atoms differ by 0.05 e or more.", "A Bader charge is not an oxidation state: in a salt it's usually smaller, and in an alloy it also counts how the atoms share the space.", "Our own script averages the atoms' charges, and gives any maximum of the density on a bond between two like atoms of a non-metal or metalloid to those atoms.", "The values leave out spin–orbit coupling.", "The remaining notes are on the crystal's structure and ground state.", "The gap of a halide in r²SCAN+rVV10 is typically 25 to 35% too narrow, by our tests."], "structure": {"cell": {"a": 7.666, "c": 9.827}, "sites": [["Cs", "4b", 0, 0.5, 0], ["Tl", "2a", 0, 0, 0.2077], ["H", "2a", 0, 0, 0.6854], ["Cl", "2a", 0, 0, 0.5536], ["Cl", "2a", 0, 0, 0.9533], ["Cl", "8c", 0.2301, 0.2301, 0.2566]], "relaxed_in": "r²SCAN+rVV10", "starting_structure": "a calculated one from the Alexandria database"}, "values": {"mean_charges_e": {"Cs": 0.88, "Tl": 1.33, "H": 0.37, "Cl": -0.58}, "charges_of_unlike_sites_e": {"Cl1": -0.39, "Cl2": -0.61, "Cl3": -0.62}, "mean_basin_volumes_Å3": {"Cs": 37.8, "Tl": 18.6, "H": 4.0, "Cl": 31.8}}, "ground_state": {"method": "r²SCAN+rVV10", "program": "our DFT code", "energy_above_hull_meV_per_atom": 18, "magnetic_order": "none"}, "run_times": {"this_property": ["Our DFT code, r²SCAN+rVV10 single point with Bader charges (10 atoms, 5×5×5 k-mesh): 22 s on 4 vCPUs (Intel Xeon)."]}}